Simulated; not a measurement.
{"film": "amorphous In–Ga oxide (In:Ga = 2:1)", "defect": "an oxygen vacancy", "method": "Plane-wave PAW DFT in VASP 6.6.1, with the potentials In_d, Ga_d_GW, Zn, O and H, at 450 eV, in a periodic amorphous cell of about 72 metal atoms, made self-consistent at the one k-point (¼, ¼, ¼). Each run begins with a rough one in PBEsol, which in a charged cell gives a BRMIX warning, as it starts from neutral atoms. Every run is a single point at a structure that r²SCAN relaxed in our DFT code, in a cell that a learned potential had quenched. A defect's structure is a minimum from a search about one site. It needn't be the lowest there, nor its charge the stable one. The cell has one defect for about 100 O, and a uniform background cancels any charge. Its O are matched to the perfect film's by the least movement, which also names any vacant site, and a distance from the defect is from the nearest of that site and its H. r²SCAN and LAK are meta-GGAs, and HSE06 is a screened hybrid. A quadrupole coupling, as NMR sees it, is C_Q = eQV_zz/h, where V_zz is the largest principal value in size of the electric field gradient at the nucleus, with the atoms at rest and no spin. η is that tensor's asymmetry, from 0 to 1, and near 1 the sign of C_Q means little. Q is 2.85783 for ²H, −25.58 for ¹⁷O, 772 for ¹¹⁵In, 107 for ⁷¹Ga and 122 for ⁶⁷Zn, in mb (Pyykkö, Mol. Phys. 116, 1328, 2018), the last good to 8%. The cores are frozen, so their polarisation is left out. The atoms described are any H, any hydroxyl's O, the nearest metal to any H on metal and, where electrons are trapped, the nearby metal or pair of metals whose spheres gain most s electrons in r²SCAN. Beside an H, those must also match the metals that hold the electrons in our DFT code. If that leaves no O or no metal, the most changed one is added, which is that within 4 Å whose 1s level the defect moves most, up or down. In, Ga and Zn count as bonded to O within 2.65, 2.35 and 2.5 Å, and to H within 2.45, 2.2 and 2.25, and H to O within 1.3.", "film's_making": "The film is modelled by 8 cubic, periodic and stoichiometric cells of 180 atoms, with no surface and no hydrogen of their own. A learned potential cooled each from a melt, at 10 K/ps from 1,900 to 700 K, at no pressure. r²SCAN relaxed the cells to zero pressure, though a cube keeps a shear stress of about 1 GPa, and aged them: it put a vacancy (neutral, and +2) or a proton at each O, or a hydride beside each metal atom, relaxed, undid that and relaxed again, and kept any form that was over 0.04 eV lower with no O–O or metal–metal bond. A wider search can still find lower ones. A sputtered or ALD film isn't made so, and its structure may differ.", "known_errors": "Against PySCF's r²SCAN with all electrons in 11 small molecules, the gradients at In, Ga and Zn were on average 10 to 12% too small with the usual potentials, and 2 to 4% with semicore ones, which free the next s and p shells. With either they were about 4% too small at O, and 3% too large at H. In four cells of amorphous InGaZnO₄, semicore potentials raised In's by 10%, Ga's by 9% and Zn's by 4%. No value here is corrected for that. In five defects' cells with the usual potentials, a cutoff of 600 eV or four k-points moved an element's in r²SCAN by under 1% on average. No larger cell was tried, and no second code has repeated a film.", "lab_check": "Against seven measured couplings of Zn, Ga and O in crystalline oxides and hydroxides, r²SCAN's median miss was 20%, which misses our bar of 15%, LAK's 20% and HSE06's 18%. r²SCAN's were 20 to 26% too small at three Ga, 43% at the one Zn, and up to 17% too large at three O. With semicore potentials, which we tried afterwards, its median miss was 18%. We found none at In or H, or in a film.", "series": "Quadrupole couplings: oxygen vacancies in amorphous In–Ga oxide (In:Ga = 2:1)", "cell": {"name": "cell 1, site 125", "atoms_with_no_defect": "In48 Ga24 O108", "side_Å": 13.25, "film's_density_g/cm³": 6.44}, "charge": "0", "metals_about_the_vacant_site_in_the_perfect_film": "InGa2", "atoms_within_4_Å_of_the_defect_or_described_below,_by_their_numbers_in_this_cell,_xyz_in_Å": "the vacant site: 0.00 0.00 0.00; In 45: -0.50 1.16 -1.20; Ga 67: 0.75 0.56 1.52; O 123: -1.19 -0.86 -1.57; Ga 54: 0.30 -1.96 -1.51; O 98: 0.94 -2.71 0.01; O 162: 2.33 -0.51 1.64; O 173: -2.79 1.43 -0.64; O 168: 1.66 -1.15 -2.53; O 93: -0.06 0.15 3.26; O 178: -0.75 3.14 -0.59; Ga 57: 2.50 -2.10 0.73; In 21: -3.31 -0.56 0.00; O 74: 1.58 2.12 2.11; O 145: -1.23 2.57 1.93; O 114: 2.61 2.02 -1.35; Ga 62: 2.60 0.54 -2.44; Ga 66: -2.23 2.82 0.45; O 137: -1.26 1.40 -3.19; O 118: -2.71 -2.54 0.07; O 141: -3.26 0.54 1.92", "about_this_form": ["In r²SCAN this form's highest filled level lies 0.3 to 0.7 eV under the conduction edge. ", "The perfect film here is a lower form of the cell, to which the search for this defect led.", "The film doesn't go back once this defect is undone, so its changes include a lasting rearrangement."], "nuclei": [{"nucleus": "¹⁷O of atom 168", "is": "the most changed O within 4 Å", "neighbours_(and_how_many_O_each_metal_has)": "Ga at 1.89 Å (4 O), Ga at 1.94 Å (4 O), In at 2.39 Å (6 O)", "from_the_defect_Å": 3.24, "in_the_perfect_film": "Ga at 1.86 Å (4 O), In at 2.16 Å (6 O), In at 2.16 Å (6 O)", "moved_from_there_Å": 0.49, "in_the_perfect_film_in_r²SCAN": {"C_Q_MHz": 3.62, "η": 0.8}, "C_Q_MHz": {"r²SCAN": -4.3, "LAK": -4.11, "HSE06": -4.43}, "η": {"r²SCAN": 0.84, "LAK": 0.86, "HSE06": 0.82}}, {"nucleus": "¹¹⁵In of atom 45", "is": "a metal with a share of the trapped electrons", "neighbours": "O at 2.09, 2.14, 2.17 and 2.37 Å; nearest metal Ga at 2.91 Å", "from_the_defect_Å": 1.74, "in_the_perfect_film": "O at 2.06, 2.12, 2.13, 2.27, 2.45 and 2.50 Å; nearest metal Ga at 3.08 Å", "moved_from_there_Å": 0.66, "s_electrons_gained_in_r²SCAN": 0.1, "in_the_perfect_film_in_r²SCAN": {"C_Q_MHz": 396, "η": 0.57}, "C_Q_MHz": {"r²SCAN": 400, "LAK": 401, "HSE06": 424}, "η": {"r²SCAN": 0.12, "LAK": 0.07, "HSE06": 0.08}}, {"nucleus": "⁷¹Ga of atom 67", "is": "a metal with a share of the trapped electrons", "neighbours": "O at 1.86, 1.91 and 1.96 Å; nearest metal In at 3.05 Å", "from_the_defect_Å": 1.78, "in_the_perfect_film": "O at 1.83, 1.86, 1.87 and 1.92 Å; nearest metal Ga at 3.22 Å", "moved_from_there_Å": 0.14, "s_electrons_gained_in_r²SCAN": 0.1, "in_the_perfect_film_in_r²SCAN": {"C_Q_MHz": -15.4, "η": 0.24}, "C_Q_MHz": {"r²SCAN": -12.8, "LAK": -14.1, "HSE06": -13.2}, "η": {"r²SCAN": 0.59, "LAK": 0.57, "HSE06": 0.59}}], "other_atoms_within_4_Å": {"columns": "the atom (and its neighbours), its distance from the defect in Å, C_Q in MHz in the perfect film in r²SCAN, the same here in r²SCAN, LAK and HSE06, and η here in r²SCAN", "rows": ["O 123 (In3Ga) 2.15 1.97 2.76 -2.63 -2.85 0.96", "Ga 54 (4 O, was 5 O) 2.49 -23.1 21.5 21.4 22.1 0.66", "O 98 (InGa2) 2.87 5.46 4.86 4.49 5.11 0.11", "O 162 (InGa2) 2.90 5.23 5.38 4.92 5.66 0.23", "O 173 (In3Ga) 3.20 2.81 3.25 3.07 3.38 0.72", "O 93 (In3Ga) 3.27 -2.26 -2.51 -2.43 -2.53 0.83", "O 178 (In2Ga) 3.28 6.37 6.04 5.69 6.24 0.05", "Ga 57 (4 O) 3.34 -9.2 7.7 7.7 7.9 0.84", "In 21 (6 O, was 5 O) 3.36 165 -239 -236 -252 0.76", "O 74 (In2Ga) 3.38 4.51 3.66 3.44 3.85 0.09", "O 145 (In2Ga) 3.44 4.96 4.54 4.27 4.78 0.34", "O 114 (In2Ga) 3.57 5.20 -5.37 -5.09 -5.64 0.70", "Ga 62 (4 O) 3.61 26.1 -16.1 -16.3 -17.1 0.99", "Ga 66 (4 O) 3.62 23.4 18.4 18.4 18.8 0.32", "O 137 (In3, was In4) 3.70 2.62 4.61 4.30 4.87 0.51", "O 118 (In2Ga, was InGa2) 3.71 4.77 6.49 6.05 6.76 0.58", "O 141 (In2Ga) 3.82 5.43 5.57 5.29 5.80 0.21"]}, "run_times": ["r²SCAN ground state, with core levels and field gradients, in VASP, 2 runs (179 to 180 atoms): 617 to 1,116 s each on 16 vCPUs (AMD EPYC, Intel Xeon).", "LAK ground state, with core levels and field gradients, in VASP (179 atoms): 1,032 s on 16 vCPUs (Intel Xeon).", "HSE06 ground state, with core levels and field gradients, in VASP (179 atoms): 4,336 s on 16 vCPUs (AMD EPYC)."]}